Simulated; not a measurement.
{"formula": "SmOCl", "space_group": "P4/nmm", "property": "lattice thermal conductivity", "of": {"temperature_K": 300}, "method": {"name": "the phonons' Boltzmann equation with three-phonon, four-phonon and isotope scattering, and wave-like tunnelling between branches, on forces from r²SCAN", "program": "Our DFT code, phono3py 4.13 and FourPhonon 1.3, with our own scripts for the force constants", "known_error": "In our test of r²SCAN near 300 K on 44 crystals that are bonded in three dimensions, it lay typically 13% above single crystals' measured values and 50% above polycrystals', and one in ten was off by a factor of 2."}, "notes": ["The conductivity is a mean over directions, for the perfect lattice as it is at 0 K, whether or not that survives to this temperature.", "The force constants were fitted to the forces in 108 randomly displaced supercells, with Born charges found by perturbation theory in our DFT code with r²SCAN.", "The strongest bonds set the cubic forces' share, which says little of a loosely held atom.", "The carriers' medians are weighted by the heat that each mode carries, and that of the free path needn't be the product of the other two. These medians follow whichever modes still carry the heat, so more scattering can raise them.", "The carriers' speed along a direction is only its part that way, and the figures that name no direction are of the mean.", "Branches are counted from the lowest at each wavevector.", "The phonons' mesh has 2,025 wavevectors, and a listed mode's share of the heat is that of all its equivalent wavevectors together. The modes nearest Γ also stand for the longer waves that the mesh misses, so their shares, and those of the lowest frequencies, depend on the mesh.", "Tunnelling between branches is in the conductivity, and is left out of the shares of the heat and of the medians.", "The grains' walls are taken to scatter every phonon. The values by axis within one grain have the bulk crystal's tunnelling.", "The 4f levels of Sm, which scatter phonons and hold heat in a real crystal, are left out.", "Wavevectors q are in the reciprocal axes of the conventional cell.", "Our tests of these vibrations against measurement had no crystal with a partly filled 4f shell in the core.", "The remaining notes are on the crystal's structure and ground state.", "Sm is calculated as trivalent, with its 4f electrons held in the core, so their moment and levels are left out. Its PAW file is pslibrary's, regenerated with an added f projector that was set by agreement with VASP.", "Sm's empty 4f level may really lie below the conduction band, and narrow the gap.", "The gap in r²SCAN is usually too narrow, unless a real 4f level lies inside it."], "caution": "The crystal's structure or ground state is in some doubt; see the notes after the results.", "values": {"conductivity_W_per_m_K": 5.9, "conductivity_by_axis_W_per_m_K": {"a": 7.8, "b": 7.8, "c": 1.9}, "isotopically_pure_conductivity_W_per_m_K": 6.0, "conductivity_in_100_nm_grains_W_per_m_K": 4.6, "conductivity_by_axis_within_one_100_nm_grain_W_per_m_K": {"a": 6.3, "b": 6.3, "c": 1.4}, "frequency_below_which_heat_is_carried_in_100_nm_grains_cm-1": {"50%": 101, "90%": 421}, "percent_of_heat_by_the_lowest_three_branches_in_100_nm_grains": 52, "lattice_thermal_diffusivity_mm2_per_s": 2.9, "isochoric_heat_capacity_MJ_per_m3_K": 2.02, "heat_carriers": {"median_free_path_nm": 11, "median_speed_km_per_s": 2.6, "median_lifetime_ps": 4.8, "percent_of_heat_capacity_that_carries_half_the_heat": 5.3}, "heat_carriers_along_the_best_direction": {"median_speed_km_per_s": 2.1, "median_lifetime_ps": 4.7, "percent_of_heat_capacity_that_carries_half_the_heat": 3.6}, "heat_carriers_along_the_worst_direction": {"median_speed_km_per_s": 1.5, "median_lifetime_ps": 9.5, "percent_of_heat_capacity_that_carries_half_the_heat": 0.46}, "frequency_below_which_heat_is_carried_cm-1": {"50%": 83, "90%": 412}, "percent_of_heat_by_frequency_cm-1": {"0 to 50": 28, "50 to 100": 31, "100 to 150": 12, "150 to 200": 9, "200 to 250": 0, "250 to 300": 0, "300 to 350": 1, "350 to 400": 7, "400 to 450": 9, "over 450": 4}, "percent_of_heat_by_branch": {"1": 17, "2": 24, "3": 19, "4": 1, "5": 3, "6": 4, "7 to 18": 32}, "modes_that_carry_the_most_heat": [{"branch": 3, "at": "q = (1/15, 0, 0)", "equivalent_wavevectors": 4, "frequency_cm-1": 28, "speed_km_per_s": 5.0, "lifetime_ps": 57, "percent_of_heat": 3.5}, {"branch": 2, "at": "q = (1/15, 1/15, 0)", "equivalent_wavevectors": 4, "frequency_cm-1": 24, "speed_km_per_s": 3.0, "lifetime_ps": 130, "percent_of_heat": 2.4}, {"branch": 1, "at": "q = (1/15, 0, 1/9)", "equivalent_wavevectors": 8, "frequency_cm-1": 17, "speed_km_per_s": 2.2, "lifetime_ps": 73, "percent_of_heat": 1.4}, {"branch": 2, "at": "q = (1/15, 0, 0)", "equivalent_wavevectors": 4, "frequency_cm-1": 18, "speed_km_per_s": 3.2, "lifetime_ps": 54, "percent_of_heat": 1.4}, {"branch": 3, "at": "q = (1/15, 0, 1/9)", "equivalent_wavevectors": 8, "frequency_cm-1": 35, "speed_km_per_s": 4.5, "lifetime_ps": 16, "percent_of_heat": 1.3}, {"branch": 3, "at": "q = (0, 0, 1/9)", "equivalent_wavevectors": 2, "frequency_cm-1": 21, "speed_km_per_s": 3.8, "lifetime_ps": 68, "percent_of_heat": 1.2}, {"branch": 2, "at": "q = (1/15, 1/15, 1/9)", "equivalent_wavevectors": 8, "frequency_cm-1": 27, "speed_km_per_s": 2.8, "lifetime_ps": 39, "percent_of_heat": 1.2}, {"branch": 2, "at": "q = (2/15, 1/15, 1/9)", "equivalent_wavevectors": 16, "frequency_cm-1": 40, "speed_km_per_s": 2.9, "lifetime_ps": 19, "percent_of_heat": 1.0}], "heat_capacity_weighted_anharmonic_linewidth_percent_of_frequency": 2.1, "cubic_forces_at_classical_thermal_displacements_percent_of_harmonic": 14, "four_phonon_percent_of_heat_carrying_phonons_scattering": 9, "tunnelling_percent_of_conductivity": 3}, "structure": {"origin_choice": 2, "cell": {"a": 3.985, "c": 6.743}, "sites": [["Sm", "2c", 0.25, 0.25, 0.1719], ["O", "2a", 0.75, 0.25, 0], ["Cl", "2c", 0.25, 0.25, 0.6285]], "relaxed_in": "r²SCAN", "starting_structure": "a measured one from the Crystallography Open Database"}, "ground_state": {"method": "r²SCAN", "program": "our DFT code", "energy_above_hull_meV_per_atom": 0, "magnetic_order_without_4f_moments": "none"}, "notes_on_the_results": {"notes": ["The conductivity would be 11% higher without four-phonon scattering, and 2% lower in the relaxation-time approximation.", "Our own correction for the longest sound waves, which phono3py's mesh samples poorly, gives 6% of the conductivity.", "Tunnelling isn't calculated again for the mean values without four-phonon scattering, with one isotope of each element and in grains, but is held at 0.15 W/(m K).", "By the fitted force constants, the lowest optical mode at Γ is 107 cm⁻¹, moving the atoms mostly perpendicular to c, with 82% of its kinetic energy on Cl and 18% on Sm; and the lowest mode of the waves that double the cell, at Z, is 40 cm⁻¹, moving the atoms mostly perpendicular to c, with 91% of its kinetic energy on Sm.", "A separate calculation of its harmonic spectrum, by frozen waves, found no imaginary mode at its own wavevectors.", "The remaining notes are on the crystal's structure and ground state.", "Only estimates put some other structures of this formula higher, so one may still be lower. They rest partly on a stored DFT result in VASP's r²SCAN, shifted by a fit to the scale of our DFT code's r²SCAN, and partly on a structure that a learned potential relaxed, and DFT didn't."]}, "run_times": {"this_property": ["Drawing of randomly displaced supercells: 1 s on 4 vCPUs (AMD EPYC).", "Our DFT code, r²SCAN single point, 112 runs: from 6 s (18 atoms, 6 k-points) to 28 s (30 atoms, 12 k-points) on 4 vCPUs (AMD EPYC), summing to 27 min.", "Our DFT code, r²SCAN DFPT permittivity and Born charges with their ground state (6 atoms, 96 k-points, 384-point k-mesh for the field's response in a reduced basis, 864-point k-mesh for the sum of the electric susceptibility): 65 s on 4 vCPUs (AMD EPYC).", "phono3py and FourPhonon, phonon Boltzmann transport with three-phonon scattering and randomly sampled four-phonon processes, after a fit of force constants to given forces (6 atoms, 2,025 three-phonon q-points): 4.0 min on 16 vCPUs (Intel Xeon).", "Together these used 2.9 vCPU-hours."]}}